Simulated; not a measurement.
{"formula": "Zn0.375Mg0.625TiO3", "space_group": "R-3", "property": "random alloy", "of": {"alloy": "Zn1-xMgxTiO3", "x": 0.625}, "method": {"name": "r²SCAN on a special quasirandom cell of 120 atoms, at 0 K and without the entropy of mixing; the gap is HSE06's without spin–orbit coupling, self-consistent on one k-point, plus what a dense mesh adds in the end members, and with degenerate band edges averaged", "program": "The DFT code, and icet 4.0 for the arrangement", "known_error": "In our tests on 35 oxides of early transition metals to which it gave over 4 eV, HSE06's gap was always wider than the measured one, mostly an edge of absorption, by 1.0 eV on average; in 15 alloys, mostly of tetrahedral semiconductors, its bowing was 0.2 eV off on average."}, "notes": ["A point with no name holds a band edge of an end member, and in the alloy may lie on a valley's slope.", "The distances are means over each shared site's 6 nearest atoms.", "The formation energy is relative to hcp Mg, hcp Zn, ω-Ti (lower in r²SCAN than its usual form) and O₂ molecules.", "Coordinates of k are in the reciprocal axes of the conventional cell."], "values": {"band_gap_eV": 4.95, "band_gap_with_spin_orbit_eV": 4.95, "gap_type": "indirect", "valence_top_at": "near k = (0.52, −0.42, 0.21)", "conduction_bottom_at": "near k = (0.09, 0.39, 0.33)", "least_direct_gap_eV": 5.03, "gaps_to_the_conduction_edge_at_other_points_eV": {"near k = (0.13, 0.11, 0.35)": 5.21, "near k = (0, 0, 0.14)": 5.33}, "bowing_at_this_x_eV": 0.77, "end_members_gaps_in_this_structure_eV": {"ZnTiO3": 4.77, "MgTiO3": 5.31}, "mixing_energy_meV_per_atom": -0.9, "interaction_parameter_eV_per_shared_site": -0.018, "formation_energy_eV_per_atom": -3.022, "density_g_per_cm3": 4.39, "volume_Å3_per_atom": 10.26, "volume_above_vegards_law_percent": 0.0, "mean_nearest_neighbour_distances_Å": {"Zn–O": 2.12, "Mg–O": 2.1}}, "structure": {"cell": {"a": 5.059, "c": 13.886}, "sites": [[{"Zn": 0.375, "Mg": 0.625}, "6c", 0, 0, 0.1432], ["Ti", "6c", 0, 0, 0.3553], ["O", "18f", 0.0172, 0.3711, 0.9204]], "relaxed_in": "r²SCAN", "starting_structure": "one between the relaxed ZnTiO3 and MgTiO3, both begun in the structure of ZnTiO3, which is a calculated one from the Materials Project"}, "ground_state": {"method": "r²SCAN", "program": "dft", "energy_above_hull_meV_per_atom": 4}, "notes_on_the_results": {"notes": ["Among measured and predicted phases the hull is of MgTiO3 (R-3), Zn2Ti3O8 (P4_332) and MgZnTiO4 (P4_322), and lies 5 meV per atom below the end members in this structure, from which the mixing energy is taken.", "The structure is the supercell's average, in ZnTiO3's symmetry, and the atoms lie up to 0.06 Å from its sites. A learned potential took the relaxation's first steps, and DFT finished it."]}, "run_times": {"this_property": ["r²SCAN single point, 2 runs (10 atoms): 6 s (432 k-points) and 9 s (98 k-points, spin-polarised) on 4 vCPUs (Intel Xeon).", "r²SCAN relaxation (10 atoms, 98 k-points, 5 steps): 7 s on 4 vCPUs (Intel Xeon 6975P-C).", "r²SCAN single point with band energies, 3 runs (10 atoms, 98 k-points): from 5 s (bands at 30 k-points) to 11 s (bands at 31 k-points) on 4 vCPUs (Intel Xeon), summing to 23 s.", "The learned potential PET-MAD, first guess at the structure, which DFT may not use (10 atoms): 11 s on 4 vCPUs (AMD EPYC).", "r²SCAN single point, 4 runs (10 atoms): from 8 s (98 k-points, spin-polarised) to 13 s (432 k-points) on 4 vCPUs, summing to 41 s.", "r²SCAN relaxation (10 atoms, 98 k-points, 6 steps): 11 s on 4 vCPUs (Intel Xeon).", "r²SCAN relaxation (120 atoms, 2×2×2 k-mesh, 4 steps): 49 s on 16 vCPUs (AMD EPYC).", "r²SCAN single point with band energies, 5 runs (10 atoms): from 6 s (12 k-points, bands at 4 k-points) to 12 s (98 k-points, bands at 66 k-points) on 4 vCPUs (Intel Xeon), summing to 45 s.", "r²SCAN single point with band energies (120 atoms, 1 k-point, bands at 10 k-points): 65 s on 16 vCPUs (Intel Xeon).", "The learned potential PET-MAD, relaxations of the shaken end members, with the choice of their supercell (120 atoms): 42 s on 4 vCPUs (AMD EPYC).", "HSE06 single point with band energies, 4 runs (10 atoms, bands at 4 k-points): from 8 s (12 k-points) to 19 s (4×4×4 k-mesh) on 16 vCPUs, summing to 52 s.", "icet and the learned potential PET-MAD, search for a special quasirandom structure, and its relaxation to start DFT from (120 atoms): 39 s on 4 vCPUs (AMD EPYC).", "r²SCAN+SOC single point with band energies, 2 runs (10 atoms, 12 k-points, bands at 4 k-points): 12 to 13 s each on 4 vCPUs (Intel Xeon).", "HSE06 single point with unfolded bands (120 atoms, 1 k-point, bands at 4 k-points): 25 min on 16 vCPUs (AMD EPYC).", "Together these used 7.6 vCPU-hours.", "Its runs, timed or not, include those on its pure end members."]}}